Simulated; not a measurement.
{"formula": "MgMo2O2(PO4)2", "space_group": "P-1", "property": "Bader charges", "method": {"name": "r²SCAN+U (U = 2.7 eV on Mo), with Bader's analysis of the density", "program": "our DFT code", "known_error": "In our tests on over 100 crystals, our DFT code's and VASP's mean charges of an element differed by 0.01 e in the median, and by about 0.3 e at most, in perchlorates, where our DFT code's match a calculation with all the electrons."}, "notes": ["Sites are numbered by element in the order of the structure's list, and are given only where an element's atoms differ by 0.05 e or more.", "A Bader charge is not an oxidation state: in a salt it's usually smaller, and in an alloy it also counts how the atoms share the space.", "Our own script averages the atoms' charges, and gives any maximum of the density on a bond between two like atoms of a non-metal or metalloid to those atoms.", "The remaining notes are on the crystal's structure and ground state.", "The gap in r²SCAN+U may be too narrow, but a U on Mo or W can also open a gap in a crystal that is really a metal.", "r²SCAN+U can choose the wrong magnetic order, or give one to a crystal that really has none."], "caution": "The crystal's structure or ground state is in some doubt; see the notes after the results.", "values": {"mean_charges_e": {"Mg": 1.77, "Mo": 2.42, "P": 3.9, "O": -1.44}, "charges_of_unlike_sites_e": {"Mo1": 2.77, "Mo2": 2.07, "O1": -1.17, "O2": -1.55, "O3": -1.47, "O4": -1.48, "O5": -1.55}, "mean_basin_volumes_Å3": {"Mg": 4.6, "Mo": 11.2, "P": 2.8, "O": 14.7}}, "structure": {"cell": {"a": 5.152, "b": 5.559, "c": 7.349, "alpha": 113.13, "beta": 110.57, "gamma": 88.77}, "sites": [["Mg", "1a", 0, 0, 0], ["Mo", "1b", 0, 0, 0.5], ["Mo", "1c", 0, 0.5, 0], ["P", "2i", 0.3665, 0.6088, 0.736], ["O", "2i", 0.052, 0.8734, 0.2431], ["O", "2i", 0.2372, 0.7087, 0.9104], ["O", "2i", 0.3089, 0.3078, 0.6261], ["O", "2i", 0.2585, 0.7485, 0.5882], ["O", "2i", 0.3128, 0.3165, 0.1563]], "relaxed_in": "r²SCAN+U (U = 2.7 eV on Mo)", "starting_structure": "a calculated one from the Materials Project"}, "ground_state": {"method": "r²SCAN+U", "program": "our DFT code", "energy_above_hull_meV_per_atom": 36, "magnetic_order": "antiferromagnetic"}, "notes_on_the_results": {"notes": ["The remaining notes are on the crystal's structure and ground state.", "The crystal's relaxation moved far from the starting structure."]}, "run_times": {"this_property": ["Our DFT code, r²SCAN+U single point with Bader charges (30 atoms, 120 k-points, spin-polarised): 77 s on 16 vCPUs (Intel Xeon)."]}}